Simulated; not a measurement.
{"title": "Si₃H₈(g) → Si₃H₇* + H*, at two neighbouring rebonded atoms at a step's foot (bare Si and bare Si) on otherwise H-covered Si(001)-2×1 with rebonded SB steps", "sort": "dissociative adsorption", "process": "epitaxy on Si from the vapour, or its doping, pretreatment or contamination", "equation": "Si₃H₈(g) → Si₃H₇* + H*", "surface": "H-covered Si(001)-2×1 with rebonded SB steps: a strip of the top layer, three dimers long, that repeats every eight surface spacings. The steps cross its dimer rows, and the lower terrace's first atoms are bonded to their edges. Each dangling bond bears H, except at the reacting site. The site is two neighbouring rebonded atoms at a step's foot (Si and Si), which are bare. What it costs to uncover a site isn't counted. In the equation, * marks a group on the surface.", "molecules": ["trisilane"], "series": [{"series": "dissociative adsorption, as the face changes (reaction: Si₃H₈(g) → Si₃H₇* + H*; crystal: Si; cover of the other sites: H)", "what_changes": "the face", "here": "(001)-2×1 with rebonded SB steps, at two neighbouring rebonded atoms at a step's foot (bare Si and bare Si)"}, {"series": "dissociative adsorption, as the reaction changes (crystal: Si; face: (001)-2×1 with rebonded SB steps; cover of the other sites: H; at two neighbouring rebonded atoms at a step's foot (bare Si and bare Si))", "what_changes": "the reaction", "here": "Si₃H₈(g) → Si₃H₇* + H*"}], "method": {"slab": "The slab has 7 atomic layers, and was built at the bulk's r²SCAN+rVV10 lattice constants. Its lowest two layers are held, as is the underside's ending of H. The top's reconstruction and cover were chosen, and weren't tested against others. For this record DFT relaxed all but the 128 held atoms of the slab's 294 (Si₂₀₄H₉₀), in a periodic cell of 15.37 by 30.75 Å at 90° (4.73 nm²) that is 27.5 Å high.", "dft": "Plane-wave PAW DFT in our DFT code, with a cutoff of 510 eV (around which the plane waves fade out), the single k-point (0.25, 0.25), Gaussian smearing of 0.02 eV and a dipole correction. Each gas is one molecule in a box, at the same cutoff. Structures were converged on r²SCAN+rVV10's own forces, to 0.03 eV/Å unless a doubt says otherwise, by our optimiser, in which a learned potential only chooses the next point. Each energy is then a single point with a search for lower electronic states, magnetic ones included. The values in HSE06-D3(BJ), rev-vdW-DF2 and RPBE are such single points on r²SCAN+rVV10's structures, and not those methods' own minima or saddles. RPBE has no dispersion term, so can put a state that dispersion binds, as it does a large adsorbed molecule, far too high.", "search": "Paths were searched with the potential PET-MAD (PET-MAD-S 1.6, learned from r²SCAN without spin), with D3(BJ) added. From 2 choices of reacting atoms it relaxed 112 poses with the bonds half made, tried to climb from 22 of them to saddles, and drove the bonds from 10 other starts, and found 11 paths, repeats included. 3 of the lowest paths were then tried in DFT. The record gives one that runs downhill from the gas if there is one, and otherwise the lowest, preferring those without side reactions. A lower path, or another reaction altogether, may exist. Any barrier between the gas and the path's start wasn't searched for in DFT.", "zero_point_terms": "They are harmonic, from the vibrations of 18 atoms at and around the reacting bonds, with all the others held. Each is for r²SCAN+rVV10's own states, and needn't suit a method whose value is between others."}, "known_errors": ["This sort of step missed our check against measurements. Against 3 measured activation energies of hydrides' and HCl's sticking on Si(001) and Ge(001), with zero-point terms added and the lowest of our mechanisms for each, r²SCAN+rVV10 was off by 0.33 eV on average (98% of their mean size), and too low in each. On the same structures the error was 0.26 eV (77%) in HSE06-D3(BJ), 0.21 eV (62%) in rev-vdW-DF2, 0.19 eV (57%) in RPBE. An apparent activation energy of sticking is only a rough measure of the saddle's energy from the gas.", "In 94 random steps of this kind, a second search with two to four times the tries found a path more than 0.1 eV lower, or one with no barrier, in 6, where barriers averaged 1.0 eV. Six slower ones hadn't ended, and neither search can find a mechanism that wasn't among its routes.", "On our structures, mostly of non-metals, VASP's single points repeated 133 of r²SCAN+rVV10's barriers to 0.008 eV on average (1% of their mean size), and 159 reaction energies to 0.012 eV (1%). A finer k-mesh moved such values by under 0.01 eV on average (under 1%), and by 0.17 eV at most.", "Energies are electronic ones, extrapolated to no smearing, with no zero-point, thermal or entropy terms and no spin–orbit coupling. They hold for this slab and coverage, and the slab's size wasn't varied for this case."], "reacting_bonds": {"site_and_mechanism": "Si₃H₇ goes to a surface Si atom and H to the other", "bonds_to_form": ["Si296–Si24", "H297–Si23"], "bonds_to_break": ["Si296–H297"]}, "outcome": "No barrier was found along this path. DFT followed it downhill to the reacted state. It starts 0.61 eV below the reactants apart, with the gas's nearest atom 1.7 Å from one of the surface's. That took a rough scan of the bonds' lengths out of a shallow minimum, which rose by no more than 0.01 eV.", "values": [{"quantity": "barrier from the path's start to its end", "definition": "No saddle was found, in r²SCAN+rVV10. The other methods didn't test that.", "eV": {"r²SCAN+rVV10": 0.0}}, {"quantity": "adsorption energy", "definition": "The energy of the path's start less that of the reactants apart. It's negative where the gas binds, before it reacts. Only places near the reacting sites were searched.", "eV": {"r²SCAN+rVV10": -0.61, "HSE06-D3(BJ)": -0.91, "rev-vdW-DF2": -0.83, "RPBE": 0.24}, "agreement": "The slab's 3 methods with dispersion agree on the sign, and span 0.30 eV, or 49% of r²SCAN+rVV10's value. RPBE, without dispersion, has the opposite sign to r²SCAN+rVV10.", "zero_point_term_to_add_eV": {"r²SCAN+rVV10": 0.0}}, {"quantity": "reaction energy", "definition": "The energy of the path's end less that of the reactants apart. It's negative where the step releases energy. The product is the minimum in which this path ends, and may not be the lowest.", "eV": {"r²SCAN+rVV10": -2.74, "HSE06-D3(BJ)": -3.01, "rev-vdW-DF2": -2.73, "RPBE": -1.83}, "agreement": "The slab's 3 methods with dispersion agree on the sign, and span 0.28 eV, or 10% of r²SCAN+rVV10's value. RPBE, without dispersion, has the same sign as r²SCAN+rVV10.", "zero_point_term_to_add_eV": {"r²SCAN+rVV10": 0.05}}, {"quantity": "reaction energy to the lowest product found", "definition": "The same equation's energy, to the lowest product of a separate search over sites and conformers, which a learned potential proposed and DFT relaxed. No path to that product was calculated. This case's series take this value. Its route or site, before it relaxed: Si₃H₇ goes to a surface Si atom and H to the other. In it Si23 is bonded to H297, Si55, Si54 and Si27; Si24 is bonded to Si296, Si55, Si56 and Si28; Si296 is bonded to H299, H298, Si295 and Si24; H297 is bonded to Si23.", "eV": {"r²SCAN+rVV10": -2.8, "HSE06-D3(BJ)": -3.05, "rev-vdW-DF2": -2.79, "RPBE": -1.93}, "agreement": "The slab's 3 methods with dispersion agree on the sign, and span 0.26 eV, or 9% of r²SCAN+rVV10's value. RPBE, without dispersion, has the same sign as r²SCAN+rVV10."}], "notes": ["HSE06-D3(BJ)'s values are less sure, since the program warned of the path's start (dispersion reference change)."], "states": {"about": "All of these are r²SCAN+rVV10's, unless a key names another method. An atom's number is its place in the cell, and a bonded neighbour is any atom within about 1.3 times the sum of the covalent radii, which at a saddle can be a mere contact. Energies count from the surface before the step, with any arriving gas far away. Stiff vibrations are the harmonic ones above 1300 cm⁻¹, of the atoms around the reacting bonds alone. Bader's charges are left out where their basins were doubtful, and on a slab with covalent bonds between like atoms, where their signs can mislead. Löwdin's are on another scale, and are too positive by the electrons that their orbitals miss, as their mean shows. Atoms' moments are Hirshfeld's. A slab's gap and edges are those of the whole thin slab at its k-points, surface states and underside included, so they aren't the material's own. Those points omit Γ, so they can overstate even the slab's gap, and serve only to compare states. Where a molecule has no bound empty level, its LUMO is a state of its box. The dipole is the whole cell's, and is positive where its positive end is on top.", "in_order": [{"state": "the surface before the step", "is": "a minimum", "bonded_neighbours_Å": {"Si23": "Si55 2.37, Si54 2.38, Si27 2.50", "Si24": "Si55 2.37, Si56 2.38, Si28 2.50"}, "loewdin_charges_e": {"Si23": 0.04, "Si24": 0.04, "mean of all atoms": 0.04}, "moments_muB": {"cell": 0.0, "Si24": 0.59, "Si23": -0.59}, "gap_eV": {"r²SCAN+rVV10": 1.2, "HSE06-D3(BJ)": 1.56}, "band_edges_from_the_vacuum_eV": {"r²SCAN+rVV10": {"highest_filled": -5.09, "lowest_empty": -3.89}, "HSE06-D3(BJ)": {"highest_filled": -5.27, "lowest_empty": -3.71}}, "dipole_e_Å": 0.45}, {"state": "the arriving gas", "is": "a molecule of Si₃H₈", "lengths_Å": {"Si296–H297": 1.48}, "stiff_vibrations_per_cm": [2191, 2198, 2209, 2213, 2217, 2218, 2220, 2222], "bonded_neighbours_Å": {"Si296": "H297 1.48, H299 1.49, H298 1.49, Si295 2.34", "H297": "Si296 1.48"}, "loewdin_charges_e": {"Si296": 0.4, "H297": -0.06, "mean of all atoms": 0.05}, "homo_lumo_gap_eV": {"r²SCAN+rVV10": 6.35, "HSE06-D3(BJ)": 6.88}}, {"state": "the path's start", "is": "a minimum", "energy_eV": -0.61, "lengths_Å": {"Si296–Si24": 3.45, "H297–Si23": 1.73, "Si296–H297": 1.62}, "stiff_vibrations_per_cm": [1657, 2146, 2163, 2175, 2178, 2194, 2221, 2240], "bonded_neighbours_Å": {"Si23": "H297 1.73, Si55 2.36, Si54 2.40, Si27 2.49", "Si24": "Si55 2.39, Si56 2.44, Si28 2.56", "Si296": "H299 1.48, H298 1.49, H297 1.62, Si295 2.32", "H297": "Si296 1.62, Si23 1.73"}, "loewdin_charges_e": {"Si23": 0.24, "Si24": -0.17, "Si296": 0.47, "H297": -0.11, "mean of all atoms": 0.04}, "gap_eV": {"r²SCAN+rVV10": 1.04, "HSE06-D3(BJ)": 1.4}, "dipole_e_Å": 0.59}, {"state": "the path's end", "is": "a minimum", "energy_eV": -2.74, "lengths_Å": {"Si296–Si24": 2.34, "H297–Si23": 1.49, "Si296–H297": 3.68}, "stiff_vibrations_per_cm": [2155, 2165, 2176, 2183, 2187, 2196, 2206, 2220], "bonded_neighbours_Å": {"Si23": "H297 1.49, Si55 2.38, Si54 2.40, Si27 2.51", "Si24": "Si296 2.34, Si55 2.39, Si56 2.41, Si28 2.50", "Si296": "H299 1.49, H298 1.49, Si295 2.33, Si24 2.34", "H297": "Si23 1.49"}, "loewdin_charges_e": {"Si23": 0.17, "Si24": 0.04, "Si296": 0.25, "H297": -0.05, "mean of all atoms": 0.04}, "gap_eV": {"r²SCAN+rVV10": 1.42, "HSE06-D3(BJ)": 1.86}, "dipole_e_Å": 0.49}]}, "structures": {"about": "Positions in Å of the reacting groups and the atoms that hold them, with the vacuum along +z. The slab is periodic in its plane, so two bonded atoms may be printed a cell apart. The minima and saddles are r²SCAN+rVV10's.", "the path's start": "Si23 7.78 10.71 13.49; Si24 11.44 10.56 13.96; Si27 7.76 13.20 13.53; Si28 11.46 13.09 13.58; Si54 5.74 9.85 12.58; Si55 9.72 9.85 12.46; Si56 13.37 9.89 12.62; Si295 10.27 7.98 15.98; Si296 9.12 9.94 16.43; H297 8.28 10.31 15.10; H298 7.90 9.78 17.28; H299 9.83 11.16 16.88; Si300 12.58 8.22 16.28; H301 13.33 7.95 15.02; H302 12.92 9.56 16.81; H303 13.01 7.19 17.27; H304 9.72 6.87 16.80; H305 9.91 7.66 14.57", "the path's end": "Si23 7.71 10.64 13.74; Si24 11.50 10.68 13.75; Si27 7.75 13.14 13.57; Si28 11.47 13.16 13.52; Si54 5.76 9.88 12.56; Si55 9.61 9.86 12.53; Si56 13.45 9.88 12.59; Si295 11.08 8.20 16.77; Si296 11.27 10.41 16.06; H297 7.71 10.14 15.15; H298 10.08 11.24 16.43; H299 12.46 11.03 16.72; Si300 13.22 7.34 16.45; H301 13.58 7.53 15.02; H302 14.17 8.15 17.27; H303 13.38 5.91 16.82; H304 10.66 8.10 18.20; H305 10.07 7.50 15.93"}, "run_times": ["relaxations with the learned potential PET-MAD and D3(BJ) (294 atoms): 71 s on 8 vCPUs (AMD EPYC).", "r²SCAN+rVV10 relaxation in our DFT code, with the learned potential PET-MAD choosing the steps, 4 runs (294 atoms): 147 to 1,146 s each on 16 vCPUs (AMD EPYC, Intel Xeon).", "a run of our DFT code that needed more memory, 6 runs (294 to 305 atoms): 227 to 494 s each on 16 vCPUs (AMD EPYC, AMD EPYC 9755, Intel Xeon).", "r²SCAN+rVV10 single point in our DFT code, with a search for lower electronic states, 13 runs (294 to 305 atoms): 301 to 1,131 s each on 32 vCPUs (AMD EPYC, AMD EPYC 9755, Intel Xeon, Intel Xeon 6975P-C, Intel Xeon Platinum 8488C).", "search for the step's paths with the learned potential PET-MAD and D3(BJ) (305 atoms): 2,574 s on 16 vCPUs (AMD EPYC).", "r²SCAN+rVV10 relaxation in our DFT code, with the learned potential PET-MAD choosing the steps, 7 runs (294 to 305 atoms): 206 to 691 s each on 32 vCPUs (AMD EPYC, Intel Xeon).", "r²SCAN+rVV10 relaxation of a molecule in our DFT code, with the learned potential PET-MAD choosing the steps (11 atoms): 22 s on 8 vCPUs (AMD EPYC).", "r²SCAN+rVV10 single point of a molecule in our DFT code, with a search for lower electronic states (11 atoms): 31 s on 8 vCPUs (AMD EPYC).", "r²SCAN+rVV10 search for saddles and their ends in our DFT code, with the learned potential PET-MAD choosing the steps (305 atoms): 13,601 s on 32 vCPUs (Intel Xeon).", "search for the lowest product with the learned potential PET-MAD and D3(BJ) (305 atoms): 1,239 s on 16 vCPUs (AMD EPYC).", "rev-vdW-DF2 single point in our DFT code, with a search for lower electronic states, 2 runs (294 to 305 atoms): 203 to 309 s each on 32 vCPUs (AMD EPYC, Intel Xeon 6975P-C).", "RPBE single point in our DFT code, with a search for lower electronic states (305 atoms): 552 s on 16 vCPUs (AMD EPYC 9755).", "HSE06-D3(BJ) single point in our DFT code, with a search for lower electronic states (305 atoms): 61 s on one H100.", "ωB97M-V single point in our DFT code, with a search for lower electronic states (305 atoms): 274 s on one H100.", "rev-vdW-DF2 single point of a molecule in our DFT code, with a search for lower electronic states (11 atoms): 13 s on 8 vCPUs (AMD EPYC).", "RPBE single point of a molecule in our DFT code, with a search for lower electronic states (11 atoms): 8 s on 8 vCPUs (AMD EPYC).", "HSE06-D3(BJ) single point of a molecule in our DFT code, with a search for lower electronic states (11 atoms): 28 s on 8 vCPUs (AMD EPYC).", "RPBE single point in our DFT code, with a search for lower electronic states (294 atoms): 213 s on 32 vCPUs (AMD EPYC).", "HSE06-D3(BJ) single point in our DFT code, with a search for lower electronic states (294 atoms): 51 s on one H200.", "rev-vdW-DF2 single points on 2 structures in our DFT code, with a search for lower electronic states (305 atoms): 1,127 s on 32 vCPUs (Intel Xeon).", "RPBE single points on 2 structures in our DFT code, with a search for lower electronic states (305 atoms): 1,864 s on 16 vCPUs (Intel Xeon).", "HSE06-D3(BJ) single points on 2 structures in our DFT code, with a search for lower electronic states (305 atoms): 2,824 s on 32 vCPUs (AMD EPYC).", "r²SCAN+rVV10 force constants by finite differences in our DFT code, 2 runs (305 atoms): 5,779 to 12,631 s each on 16 vCPUs (Intel Xeon).", "r²SCAN+rVV10 force constants by finite differences in our DFT code (11 atoms): 328 s on 8 vCPUs (AMD EPYC).", "r²SCAN+rVV10 force constants by finite differences in our DFT code (294 atoms): 4,057 s on 32 vCPUs (AMD EPYC)."]}